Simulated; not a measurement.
{"formula": "C3H3KN10O2", "space_group": "P-1", "property": "electric field gradients and quadrupole couplings", "method": {"name": "r²SCAN+rVV10", "program": "dft", "known_error": "In our tests on 74 crystals, 83 quadrupole couplings of various elements lay typically 10% from the measured ones, and within 25% four times in five, though small ones can be far off."}, "notes": ["The gradients are for atoms at rest. Vzz is the tensor's principal value of largest size. A coupling is the size of eQVzz/h, for the isotope's tabulated quadrupole moment Q (Stone, IAEA, INDC(NDS)-0833, 2021). A site's number counts its element's sites in the structure's order.", "Our tests had no ²H, and no ¹⁴N in a molecule. Where water or a CH₃, NH₃ or NH₄ group turns, a measured coupling is an average, and can be far smaller.", "The remaining notes are on the crystal's structure and ground state.", "The gap in r²SCAN+rVV10 is typically 20 to 30% too narrow, by our tests."], "caution": "Some of these results are doubtful; see the notes after them.", "structure": {"cell": {"a": 5.351, "b": 7.669, "c": 11.424, "alpha": 97.29, "beta": 103.4, "gamma": 109.77}, "sites": [["K", "2i", 0.1589, 0.3338, 0.4215], ["C", "2i", 0.2794, 0.2765, 0.9195], ["C", "2i", 0.3975, 0.8226, 0.2996], ["C", "2i", 0.4766, 0.1971, 0.7963], ["O", "2i", 0.3118, 0.5739, 0.6534], ["O", "2i", 0.2635, 0.075, 0.2446], ["N", "2i", 0.0225, 0.3194, 0.1526], ["N", "2i", 0.0857, 0.3345, 0.0658], ["N", "2i", 0.136, 0.3714, 0.9696], ["N", "2i", 0.1771, 0.9369, 0.4067], ["N", "2i", 0.2307, 0.8001, 0.4516], ["N", "2i", 0.2809, 0.953, 0.3113], ["N", "2i", 0.3654, 0.7259, 0.388], ["N", "2i", 0.3569, 0.146, 0.9653], ["N", "2i", 0.348, 0.3148, 0.8164], ["N", "2i", 0.4817, 0.0962, 0.8841], ["H", "2i", 0.3175, 0.4928, 0.7127], ["H", "2i", 0.45, 0.7004, 0.6973], ["H", "2i", 0.4319, 0.0034, 0.1052]], "relaxed_in": "r²SCAN+rVV10", "starting_structure": "a calculated one from the Materials Cloud three-dimensional crystals database, as copied in the data set Massive Atomic Diversity"}, "values": {"sites": {"K": {"Vzz_1e21_V_per_m2": -1.27, "asymmetry": 0.91, "isotope": "39K", "quadrupole_coupling_size_MHz": 1.86, "highest_NQR_line_MHz": 1.05}, "C1": {"Vzz_1e21_V_per_m2": -0.87, "asymmetry": 0.37}, "C2": {"Vzz_1e21_V_per_m2": 1.4, "asymmetry": 0.28}, "C3": {"Vzz_1e21_V_per_m2": -1.4, "asymmetry": 0.18}, "O1": {"Vzz_1e21_V_per_m2": -13.4, "asymmetry": 0.85, "isotope": "17O", "quadrupole_coupling_size_MHz": 8.32, "highest_NQR_line_MHz": 2.26}, "O2": {"Vzz_1e21_V_per_m2": 26.1, "asymmetry": 0.29, "isotope": "17O", "quadrupole_coupling_size_MHz": 16.1, "highest_NQR_line_MHz": 4.76}, "N1": {"Vzz_1e21_V_per_m2": 4.82, "asymmetry": 0.07, "Vzz_axis": "at 85° to its shortest bond (to N)", "isotope": "14N", "quadrupole_coupling_size_MHz": 2.38, "highest_NQR_line_MHz": 1.82}, "N2": {"Vzz_1e21_V_per_m2": 1.47, "asymmetry": 0.74, "Vzz_axis": "at 52° to its shortest bond (to N)", "isotope": "14N", "quadrupole_coupling_size_MHz": 0.725, "highest_NQR_line_MHz": 0.677}, "N3": {"Vzz_1e21_V_per_m2": 10.6, "asymmetry": 0.25, "Vzz_axis": "at 15° to its shortest bond (to N)", "isotope": "14N", "quadrupole_coupling_size_MHz": 5.24, "highest_NQR_line_MHz": 4.25}, "N4": {"Vzz_1e21_V_per_m2": 7.74, "asymmetry": 0.98, "isotope": "14N", "quadrupole_coupling_size_MHz": 3.82, "highest_NQR_line_MHz": 3.8}, "N5": {"Vzz_1e21_V_per_m2": -8.67, "asymmetry": 0.61, "Vzz_axis": "at 55° to its shortest bond (to N)", "isotope": "14N", "quadrupole_coupling_size_MHz": 4.29, "highest_NQR_line_MHz": 3.87}, "N6": {"Vzz_1e21_V_per_m2": -4.96, "asymmetry": 0.61, "Vzz_axis": "at 90° to its shortest bond (to O)", "isotope": "14N", "quadrupole_coupling_size_MHz": 2.45, "highest_NQR_line_MHz": 2.22}, "N7": {"Vzz_1e21_V_per_m2": -8.19, "asymmetry": 0.53, "Vzz_axis": "at 43° to its shortest bond (to C)", "isotope": "14N", "quadrupole_coupling_size_MHz": 4.05, "highest_NQR_line_MHz": 3.57}, "N8": {"Vzz_1e21_V_per_m2": 8.26, "asymmetry": 0.76, "Vzz_axis": "at 56° to its shortest bond (to C)", "isotope": "14N", "quadrupole_coupling_size_MHz": 4.08, "highest_NQR_line_MHz": 3.83}, "N9": {"Vzz_1e21_V_per_m2": -6.49, "asymmetry": 0.54, "Vzz_axis": "at 51° to its shortest bond (to C)", "isotope": "14N", "quadrupole_coupling_size_MHz": 3.21, "highest_NQR_line_MHz": 2.83}, "N10": {"Vzz_1e21_V_per_m2": 5.84, "asymmetry": 0.93, "Vzz_axis": "at 74° to the line to its nearest atom, an H", "isotope": "14N", "quadrupole_coupling_size_MHz": 2.89, "highest_NQR_line_MHz": 2.84}, "H1": {"Vzz_1e21_V_per_m2": 3.56, "asymmetry": 0.12, "isotope": "2H", "quadrupole_coupling_size_MHz": 0.246, "highest_NQR_line_MHz": 0.192}, "H2": {"Vzz_1e21_V_per_m2": 3.51, "asymmetry": 0.11, "isotope": "2H", "quadrupole_coupling_size_MHz": 0.242, "highest_NQR_line_MHz": 0.189}, "H3": {"Vzz_1e21_V_per_m2": 2.98, "asymmetry": 0.12, "isotope": "2H", "quadrupole_coupling_size_MHz": 0.206, "highest_NQR_line_MHz": 0.161}}}, "ground_state": {"method": "r²SCAN+rVV10", "program": "dft", "energy_above_hull_meV_per_atom": 392, "magnetic_order": "none"}, "notes_on_the_results": {"notes": ["By Löwdin's projections, N3's p orbital along the axis of Vzz holds 0.98 electrons, and the two across it 1.44 each on average; N5's p orbital along the axis of Vzz holds 1.48 electrons, and the two across it 1.07 each on average; N8's p orbital along the axis of Vzz holds 0.99 electrons, and the two across it 1.41 each on average. These counts move charge from anions to cations, so they compare only between sites with like neighbours, and to about 0.03 electron. In our tests such counts followed large changes of a gradient, but not always those of about 10%.", "Where the asymmetry is near 1, Vzz's sign and axis say little."]}, "run_times": {"this_property": ["r²SCAN+rVV10 single point with electric field gradients (38 atoms, 105 k-points): 23 s on 16 vCPUs (AMD EPYC).", "r²SCAN+rVV10 single point (38 atoms, 105 k-points): 31 s on 16 vCPUs (AMD EPYC).", "Together these used 14 vCPU-minutes."]}}